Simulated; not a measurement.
{"film": "amorphous In–Ga–Zn oxide (In:Ga:Zn = 2:1:1)", "defect": "one added H", "method": "Plane-wave PAW DFT in VASP 6.6.1, with the potentials In_d, Ga_d_GW, Zn, O and H, at 450 eV, in a periodic amorphous cell of about 72 metal atoms, made self-consistent at the one k-point (¼, ¼, ¼). Each run begins with a rough one in PBEsol, which in a charged cell gives a BRMIX warning, as it starts from neutral atoms. Every run is a single point at a structure that r²SCAN relaxed in our DFT code, in a cell that a learned potential had quenched. A defect's structure is a minimum from a search about one site. It needn't be the lowest there, nor its charge the stable one. The cell has one defect for about 100 O, and a uniform background cancels any charge. Its O are matched to the perfect film's by the least movement, which also names any vacant site, and a distance from the defect is from the nearest of that site and its H. r²SCAN and LAK are meta-GGAs, and HSE06 is a screened hybrid. A shift is a core electron's binding energy, as XPS sees it, less its element's mean in the perfect cell. An initial-state shift has no hole, and is that of the depth of r²SCAN's 1s level, for the metals too. A shift with the hole comes from the cost in total energy of taking an electron from one atom's O 1s, In 3d, Ga 2p or Zn 2p shell and out of the cell, while the valence electrons relax, without spin, and the atoms and the other core electrons are held. That cost less the 1s level's depth is set against its mean over eight O, or two atoms of that metal, drawn at random from the perfect cell, and the difference is added to the initial-state shift. A defect's cell is aligned with the perfect one on the levels of the half of the atoms that lie furthest from the defect. The atoms described are any hydroxyl's O, the nearest metal to any H on metal and, where electrons are trapped, the nearby metal or pair of metals whose spheres gain most s electrons in r²SCAN. Beside an H, those must also match the metals that hold the electrons in our DFT code. If that leaves no O or no metal, the most changed one is added, which is that within 4 Å whose 1s level the defect moves most, up or down. In, Ga and Zn count as bonded to O within 2.65, 2.35 and 2.5 Å, and to H within 2.45, 2.2 and 2.25, and H to O within 1.3.", "film's_making": "The film is modelled by 8 cubic, periodic and stoichiometric cells of 171 atoms, with no surface and no hydrogen of their own. A learned potential cooled each from a melt, at 10 K/ps from 1,900 to 700 K, at no pressure. r²SCAN relaxed the cells to zero pressure, though a cube keeps a shear stress of about 1 GPa, and aged them: it put a vacancy (neutral, and +2) or a proton at each O, or a hydride beside each metal atom, relaxed, undid that and relaxed again, and kept any form that was over 0.04 eV lower with no O–O or metal–metal bond. A wider search can still find lower ones. A sputtered or ALD film isn't made so, and its structure may differ.", "known_errors": "An initial-state shift can have the wrong sign beside a defect: in our first 450 or so defects, r²SCAN's hole added 0.4 to 1.0 eV at a hydroxyl, and took 0.3 to 1.0 eV from a metal with trapped electrons, 0.2 ± 0.1 from a hydride's metal and 0.1 ± 0.2 from an O beside a vacancy. Beside a charged defect that was alone, with no free carriers, the shifts would be roughly 0.2 eV higher for each positive charge and lower for each negative one, which can be 100% of them, and that isn't added. The few drawn atoms leave the zero of the shifts with a hole unsure by about 0.04 eV, or 8% of a shift of 0.5 eV. In five defects' cells, a cutoff of 600 eV or four k-points moved r²SCAN's shifts by at most 0.01 eV, or 2% of their mean size. Between gases, such shifts were within about 5% of those of PySCF with all electrons, though each metal had only two or three gases. No larger cell was tried, and no second code has repeated a film.", "lab_check": "Against hydroxyls' measured O 1s shifts in eight crystalline hydroxides and oxyhydroxides, r²SCAN's were 14% (0.16 eV) off on average, mostly too small, which passes our bar of 25%. LAK's and HSE06's were 12% off. In amorphous InGaZnO₄, ZnGa₂O₄ and ZnAl₂O₄, seven separations of O 1s from a metal's line, less the same in that metal's own oxide, were 92% (0.23 eV) off in r²SCAN, which misses that bar, though the sources themselves scatter by 0.1 to 0.3 eV. The shifts of metal–metal bonds in GaSe and InSe had the right sign and were 33% too small, but are too few for a test. No shift at a vacancy or a hydride was checked.", "series": "XPS shifts: added H atoms in amorphous In–Ga–Zn oxide (In:Ga:Zn = 2:1:1)", "cell": {"name": "cell 3, site 146", "atoms_with_no_defect": "In36 Ga18 Zn18 O99", "side_Å": 13.0, "film's_density_g/cm³": 6.1}, "charge": "−1", "hydrogen_is": "H on metal", "atoms_within_4_Å_of_the_defect_or_described_below,_by_their_numbers_in_this_cell,_xyz_in_Å": "H 171: 0.00 0.00 0.00; Zn 70: 0.31 -1.05 -1.19; Zn 64: -0.17 1.64 -0.50; O 141: -1.30 1.86 1.16; In 1: -0.85 0.29 2.47; O 128: -2.42 -0.49 1.21; Ga 46: -2.71 0.91 -0.03; O 122: 1.85 -2.10 -0.63; O 146: -1.85 1.69 -1.53; O 90: 1.26 -0.23 -2.71; O 135: 1.38 2.59 -0.91; O 120: -0.93 -2.58 -1.40; Zn 56: -2.48 -2.02 -0.15; Zn 71: 2.43 1.19 -1.98; O 73: 1.30 2.58 1.83; O 77: 1.04 0.02 3.31; O 102: -3.28 -0.58 -1.36; O 142: 3.57 0.41 -0.62; Ga 51: 3.55 -1.42 -0.74; Ga 48: 2.13 1.46 2.98", "about_this_form": ["This form came from a search for H on metal, which usually isn't the lowest at this charge: in r²SCAN a hydroxyl beside a metal–metal bond is often lower.", "The film doesn't go back once this defect is undone, so its changes include a lasting rearrangement."], "atoms": [{"line": "O 1s of atom 122", "is": "the most changed O within 4 Å", "neighbours_(and_how_many_O_each_metal_has)": "Ga at 1.84 Å (4 O), Zn at 1.94 Å (3 O), In at 2.10 Å (6 O)", "from_the_defect_Å": 2.87, "in_the_perfect_film": "Ga at 1.87 Å (4 O), Zn at 1.96 Å (4 O), In at 2.16 Å (6 O), In at 2.43 Å (5 O)", "moved_from_there_Å": 0.36, "initial-state_shift_in_r²SCAN_eV": -0.41, "of_which_the_change_from_the_perfect_film_eV": -0.55, "shift_with_the_hole_eV": {"r²SCAN": -0.13, "LAK": -0.16, "HSE06": -0.17}}, {"line": "Zn 2p of atom 70", "is": "the nearest metal to an H on metal", "neighbours": "O at 1.94, 1.98 and 1.98 Å; H at 1.61 Å; nearest metal Zn at 2.82 Å", "from_the_defect_Å": 1.61, "in_the_perfect_film": "O at 1.94, 1.96, 1.98 and 2.05 Å; nearest metal Zn at 2.78 Å", "moved_from_there_Å": 0.29, "initial-state_shift_in_r²SCAN_eV": 0.58, "of_which_the_change_from_the_perfect_film_eV": 0.51, "shift_with_the_hole_eV": {"r²SCAN": 0.26, "LAK": 0.22, "HSE06": 0.27}}], "other_atoms_within_4_Å": {"columns": "the atom (and its neighbours), its distance from the defect in Å, its initial-state shift in r²SCAN, and the change in that from the perfect film, in eV", "rows": ["Zn 64 (3 O and 1 H, was 4 O) 1.73 0.61 0.55", "O 141 (In2GaZn, was In3Ga) 2.55 0.08 -0.15", "In 1 (5 O) 2.63 0.45 0.21", "O 128 (InGaZn2) 2.75 0.00 -0.30", "Ga 46 (5 O) 2.85 -0.10 -0.27", "O 146 (InGaZn) 2.93 0.00 -0.14", "O 90 (In2Zn2, was InZn3) 3.00 0.30 0.27", "O 135 (InGaZn2) 3.07 -0.02 0.32", "O 120 (InGaZn2) 3.08 0.19 0.28", "Zn 56 (4 O, was 5 O) 3.20 -0.10 -0.12", "Zn 71 (4 O) 3.36 0.15 0.11", "O 73 (InGa2) 3.42 0.08 -0.17", "O 77 (In2Ga) 3.47 0.58 0.14", "O 102 (InGa2Zn) 3.59 0.14 -0.04", "O 142 (GaZn2) 3.65 -0.19 -0.13", "Ga 51 (4 O) 3.90 -0.48 -0.24", "Ga 48 (4 O) 3.94 0.13 0.00"]}, "initial-state_shifts_in_r²SCAN_of_the_cell's_99_O": {"mean_change_from_the_perfect_film_of_the_11_within_4_Å_eV": -0.04, "greatest_eV": {"here": 0.86, "at_the_same_sites_in_the_perfect_film": 0.96}, "number_over_+0.8_eV": {"here": 1, "at_the_same_sites_in_the_perfect_film": 1}}, "rough_addition_to_the_shifts_beside_the_defect_if_it_were_alone,_with_no_background_or_free_carriers,_as_a_point_charge_in_the_film's_calculated_static_permittivity_eV": -0.19, "mean_seconds_for_one_hole_on_16_vCPUs,_with_the_last_two_starting_from_r²SCAN's_orbitals": {"the start in PBEsol": 310, "r²SCAN": 542, "LAK": 813, "HSE06": 3444}, "run_times": ["r²SCAN ground state, with core levels and field gradients, in VASP, 2 runs (171 to 172 atoms): 521 to 623 s each on 16 vCPUs (AMD EPYC, Intel Xeon).", "single points with a core hole in r²SCAN, then LAK, then HSE06, in VASP, 2 runs (172 atoms): 5,087 to 5,133 s each on 16 vCPUs (AMD EPYC).", "LAK ground state, with core levels and field gradients, in VASP (172 atoms): 1,456 s on 16 vCPUs (Intel Xeon).", "HSE06 ground state, with core levels and field gradients, in VASP (172 atoms): 3,828 s on 16 vCPUs (AMD EPYC)."]}